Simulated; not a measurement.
{"formula": "Lu5Mg24", "space_group": "I-43m", "property": "Bader charges", "method": {"name": "r²SCAN, with Bader's analysis of the density", "program": "our DFT code", "known_error": "In our tests on over 100 crystals, our DFT code's and VASP's mean charges of an element differed by 0.01 e in the median, and by about 0.3 e at most, in perchlorates, where our DFT code's match a calculation with all the electrons."}, "notes": ["Sites are numbered by element in the order of the structure's list, and are given only where an element's atoms differ by 0.05 e or more.", "A Bader charge is not an oxidation state: in a salt it's usually smaller, and in an alloy it also counts how the atoms share the space.", "Our own script averages the atoms' charges, and gives any maximum of the density on a bond between two like atoms of a non-metal or metalloid to those atoms.", "Electrons between the atoms, as in an electride, count as an atom's unless the density has a maximum there."], "caution": "Some of these results are doubtful; see the notes after them.", "structure": {"cell": {"a": 11.127}, "sites": [["Lu", "2a", 0, 0, 0], ["Lu", "8c", 0.1853, 0.1853, 0.1853], ["Mg", "24g", 0.0903, 0.0903, 0.7193], ["Mg", "24g", 0.1438, 0.1438, 0.4661]], "relaxed_in": "r²SCAN", "starting_structure": "a calculated one from the Materials Project"}, "values": {"mean_charges_e": {"Lu": 0.7, "Mg": null}, "charges_of_unlike_sites_e": {"Lu1": 0.96, "Lu2": 0.63}, "mean_basin_volumes_Å3": {"Lu": 25.5, "Mg": 21.0}, "electrons_outside_the_atoms_per_formula_unit": null}, "ground_state": {"method": "r²SCAN", "program": "our DFT code", "energy_above_hull_meV_per_atom": 0, "magnetic_order": "none"}, "notes_on_the_results": {"notes": ["The density has maxima away from the nuclei, whose 6.06 electrons per formula unit belong to no atom.", "Some are so faint that a small change of the density could remove them. Mg has +0.11 e with them and about −0.14 without, so its charge is not settled.", "The basins leave out 8% of the cell, where the density is under 0.001 electrons per bohr³ or belongs to no atom."]}, "run_times": {"this_property": ["Our DFT code, r²SCAN single point with Bader charges (29 atoms, 5×5×5 k-mesh): 48 s on 16 vCPUs (AMD EPYC)."]}}